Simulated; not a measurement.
{"formula": "MnSn", "space_group": "P6/mmm", "property": "optical response and colour of a metal", "method": {"name": "r²SCAN", "program": "dft", "known_error": "In our tests on 21 metals, its reflectance near 633 nm missed the measured one by 4 percentage points in the median, but by 19 to 28 in copper, TiN and AuAl₂, and in an earlier test by 38 in VN."}, "notes": ["The spectrum is that of independent particles, without local fields or spin–orbit coupling. The free electrons' damping isn't calculated, but taken as 0.1 eV. The transitions between bands are smeared by 0.1 eV, and their lifetimes, which would smooth peaks and dips, are left out.", "A reflectance is a flat surface's at normal incidence, and the colour is that of its mirror reflection in daylight. They and ε are means over polarisations. The film is free-standing and has that mean ε, and the sunlight is AM1.5G. The sphere is far smaller than the wavelength, and a value for a range is a mean over photon energy.", "These are the figures of the magnetic order that is given, and can change much with that order. The plasma energy and colour can be far off if the moments are false. Its magnetic order, with its orbitals, has less symmetry than the structure, and so adds to any difference between polarisations. Domains, or warmth, would average that part out.", "The lowest plasmon is taken as the first energy at which ε₁ rises through zero with an ε₂ under 2, or under 5 if that zero is sharp. The strongest peak of energy loss can lie far higher. Over 8 eV ε₁ often grazes zero, so the plasmon can be many eV wide, and another zero could have counted. Its energy hasn't been tested against measurement.", "The remaining notes are on the crystal's structure and ground state.", "r²SCAN puts grey tin, the reference for Sn, about 0.1 eV per atom too far below white tin, the metal (against the real difference in Mehl et al., arXiv:2010.07168). So a metal's formation energy can be about 0.1 eV too high for each Sn atom, as our fit to measured intermetallics also finds, with a wide scatter. That changes its energy above the hull only where elemental Sn is a competing phase.", "r²SCAN can give a metal moments that are too large, or that the real one lacks, and can choose the wrong order.", "r²SCAN's large moments on Mn made several metals' volumes over 5% too large in our tests."], "caution": "The crystal's structure or ground state is in some doubt; see the notes after the results.", "structure": {"cell": {"a": 5.524, "c": 4.559}, "sites": [["Mn", "3f", 0.5, 0, 0], ["Sn", "1a", 0, 0, 0], ["Sn", "2d", "1/3", "2/3", 0.5]], "relaxed_in": "r²SCAN", "starting_structure": "a calculated one from the Open Quantum Materials Database"}, "values": {"unscreened_plasma_energy_of_free_electrons_eV": 2.49, "polarisation_of_plasmon_and_onset": "along c", "lowest_plasmon_eV": 15.2, "interband_onset_eV": null, "reflectance_percent": {"450 nm": 49, "550 nm": 55, "633 nm": 55, "650 nm": 56}, "permittivity_at_633_nm": {"ε1": -0.87, "ε2": 21}, "interband_ε2": {"0.5 eV": 58, "0.75 eV": 48, "1 eV": 40, "1.25 eV": 35, "1.5 eV": 28, "2 eV": 21, "3 eV": 12, "5 eV": 9.3}, "plasmonic_quality_−ε1/ε2_at_633_nm": 0.04, "colour_CIELAB": {"L*": 79, "a*": -1, "b*": 6, "C*": 6}, "sunlight_absorbed_by_an_opaque_piece_percent": 42, "daylight_through_a_10_nm_film_percent": 24, "width_of_hyperbolic_range_eV": null, "absorption_of_a_small_sphere_in_water_um2_per_um3": {"400 to 700 nm": 16, "700 to 1350 nm": 4.7}, "mean_interband_ε2_from_800_to_2500_nm": 41}, "ground_state": {"method": "r²SCAN", "program": "dft", "energy_above_hull_meV_per_atom": 10, "magnetic_order": "antiferromagnetic"}, "notes_on_the_results": {"notes": ["The free electrons' plasma energy is 2.49 eV (2.3 across c and 2.9 along c). The plasmon is given for light polarised along c, where the crystal conducts best. That polarisation's ε₁ first rises through zero at 0.83 eV, but with an ε₂ of 38 that is too damped to count as a plasmon. The lowest zero that is sharp, or has little loss, is the plasmon at 15.20 eV.", "For light polarised along c, the ε₂ of the transitions between bands is already over 1 at 0.3 eV, the lowest energy that is looked at, so no onset is given. A clear window, in which it stays under 1 just above the plasmon, is looked for only where the plasmon lies under 5 eV.", "At 633 nm, by axis, ε is 0.34 + 23i across c and −3.3 + 17i along c. Depending on the polarisation, the reflectance runs from 52 to 59%, a contrast of 7 points.", "The absorption of a small sphere of it in water has no strong, clear peak between 0.5 and 5 eV, but rises to 57 μm² per μm³ by 5 eV. The sphere's plasmon needs ε₁ near −3.5 and a small ε₂.", "From 0.3 eV, the lowest energy that is looked at, to 2.07 eV, ε₁ is negative for one polarisation and positive for another, and that is the widest of several such stretches. But to count as hyperbolic it has to be larger in size than ε₂ in both, and no such range is 0.05 eV wide. Within that stretch it comes nearest at 0.32 eV, where ε is −3.9 + 89i across c and −36 + 111i along c.", "The order of its spins splits polarisations that the structure makes alike, so its contrast between polarisations and any hyperbolic range may owe something to that order, and aren't given as values.", "The remaining notes are on the crystal's structure and ground state.", "In its magnetic order, a distortion strains the crystal by up to 0.3% and shifts atoms by up to 0.05 Å, which is averaged out in the structure that is given."]}, "run_times": {"this_property": ["r²SCAN single point with independent-particle optics (12 atoms, 378 k-points, 100 empty bands, spin-polarised): 33 min on 16 vCPUs (AMD EPYC)."]}}